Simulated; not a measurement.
{"formula": "RbPbPaO5", "space_group": "C2/c", "property": "band gap", "method": {"name": "HSE06, without phonons or spin–orbit coupling, but for the values that name the coupling", "program": "dft", "known_error": "In our three tests on gaps that end in an empty f level, HSE06 without spin–orbit coupling lay 0 to 1.1 eV above the measured optical gap."}, "notes": ["The change that spin–orbit coupling makes to the gap is from HSE06 made self-consistent with it.", "The remaining notes are on the crystal's structure and ground state.", "Few compounds of Pa have been made, so a missing competing phase is likelier than usual."], "values": {"band_gap_eV": 2.93, "gap_type": "direct", "valence_top_at": "Γ", "conduction_bottom_at": "Γ", "least_direct_gap_eV": 2.93, "band_gap_with_spin_orbit_eV": 2.71, "least_direct_gap_with_spin_orbit_eV": 2.71}, "structure": {"cell": {"a": 7.752, "b": 10.45, "c": 8.24, "beta": 113.91}, "sites": [["Rb", "4e", 0, 0.3275, 0.25], ["Pb", "4e", 0, 0.6865, 0.25], ["Pa", "4a", 0, 0, 0], ["O", "4e", 0, 0.0533, 0.25], ["O", "8f", 0.0899, 0.1958, 0.5983], ["O", "8f", 0.2082, 0.4351, 0.9127]], "relaxed_in": "r²SCAN", "starting_structure": "a calculated one from the Alexandria database"}, "ground_state": {"method": "r²SCAN", "program": "dft", "energy_above_hull_meV_per_atom": 101, "band_gap_eV": 1.86, "band_gap_with_spin_orbit_eV": 1.65, "magnetic_order": "none"}, "run_times": {"this_property": ["HSE06 single point with band energies (16 atoms, 45 k-points, bands at 5 k-points): 3.1 min on 16 vCPUs (Intel Xeon).", "HSE06 single point (16 atoms, 18 k-points): 32 s on 16 vCPUs (Intel Xeon).", "HSE06+SOC single point (16 atoms, 18 k-points): 8.8 min on 16 vCPUs (Intel Xeon).", "Together these used 3.3 vCPU-hours."]}}